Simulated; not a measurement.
{"formula": "Y2Au2Si3", "space_group": "Cmcm", "property": "electric field gradients and quadrupole couplings", "method": {"name": "r²SCAN", "program": "dft", "known_error": "These runs use's own PAW data, which differ from the ground state's."}, "notes": ["The gradients are for atoms at rest. Vzz is the tensor's principal value of largest size. A coupling is the size of eQVzz/h, for the isotope's tabulated quadrupole moment Q (Stone, IAEA, INDC(NDS)-0833, 2021). A site's number counts its element's sites in the structure's order.", "Spin–orbit coupling is left out, which can move the gradients at and beside Au. In our tests it moved some heavy elements' by next to nothing, and Bi's in Bi₂Se₃ by over half."], "caution": "Some of these results are doubtful; see the notes after them.", "structure": {"cell": {"a": 4.279, "b": 18.066, "c": 6.897}, "sites": [["Y", "4c", 0, 0.0506, 0.25], ["Y", "4c", 0, 0.8472, 0.25], ["Au", "8f", 0, 0.3156, 0.549], ["Si", "4c", 0, 0.2233, 0.25], ["Si", "8f", 0, 0.4434, 0.0773]], "relaxed_in": "r²SCAN", "starting_structure": "a calculated one from the Alexandria database"}, "values": {"sites": {"Y1": {"Vzz_1e21_V_per_m2": 1.71, "asymmetry": 0.05}, "Y2": {"Vzz_1e21_V_per_m2": -1.74, "asymmetry": 0.27}, "Au": {"Vzz_1e21_V_per_m2": -10.3, "asymmetry": 0.11, "Vzz_axis": "at 50° to its shortest bond (to Si)", "isotope": "197Au", "quadrupole_coupling_size_MHz": 137, "highest_NQR_line_MHz": 68.4}, "Si1": {"Vzz_1e21_V_per_m2": 2.38, "asymmetry": 0.99}, "Si2": {"Vzz_1e21_V_per_m2": -1.99, "asymmetry": 0.63}}}, "ground_state": {"method": "r²SCAN", "program": "dft", "energy_above_hull_meV_per_atom": 61, "magnetic_order": "none"}, "notes_on_the_results": {"notes": ["Among the atoms of Au, Vzz lies along 2 different directions.", "By Löwdin's projections in the DFT code, Au's d orbitals hold 9.57 electrons, and dxy + dx²−y² − (dxz + dyz)/2 − dz² is +0.03, with z along the axis of Vzz. These counts move charge from anions to cations, so they compare only between sites with like neighbours, and to about 0.03 electron. A positive imbalance makes Vzz more positive, but uneven p orbitals, which aren't counted, often outweigh it.", "The gradient at Au is less sure than the known error says. Those of linear gold(I) were 11 to 38% too small, and those of square-planar gold(III) up to 1.9 mm/s off, most of all where the measured one is near zero.", "At Y1, Y2, Si1 and Si2, a coarser mesh of k-points may change the gradient by up to a quarter, or by 0.04 × 10²¹ V/m² where it is small.", "Where the asymmetry is near 1, Vzz's sign and axis say little."]}, "run_times": {"this_property": ["r²SCAN single point with electric field gradients (14 atoms, 750 k-points): 2.1 min on 4 vCPUs (Intel Xeon).", "r²SCAN single point with electric field gradients on a coarser k-mesh as a check (14 atoms, 360 k-points): 26 s on 4 vCPUs (Intel Xeon).", "r²SCAN single point (14 atoms, 360 k-points): 12 s on 16 vCPUs (AMD EPYC).", "Together these used 13 vCPU-minutes."]}}